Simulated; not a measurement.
{"formula": "InAlS3", "space_group": "Cmc2_1", "property": "band gap", "method": {"name": "HSE06, without phonons or spin–orbit coupling, but for the values that name the coupling", "program": "dft", "known_error": "In our tests on 150 semiconductors to which it gave 1 to 4 eV, HSE06 missed the measured gap by 0.3 eV on average, and was up to about 1 eV too narrow in ionic ones."}, "notes": ["HSE06's band edges were sought on its k-mesh, at points where the ground state's bands lie at or near their edges, and where its own levels pointed to a narrower gap. So a place that symmetry doesn't fix is usually taken from those bands, and is only rough.", "Coordinates of k are in the reciprocal axes of the conventional cell."], "values": {"band_gap_eV": 3.01, "gap_type": "indirect", "valence_top_at": "near k = (0.17, 0.5, 0)", "conduction_bottom_at": "Γ", "least_direct_gap_eV": 3.11, "least_direct_gap_at": "Γ", "band_gap_with_spin_orbit_eV": 3.01}, "structure": {"cell": {"a": 3.763, "b": 19.274, "c": 6.139}, "sites": [["In", "4a", 0, 0.1665, 0], ["Al", "4a", 0, 0.3857, 0.0603], ["S", "4a", 0, 0.065, 0.7016], ["S", "4a", 0, 0.2808, 0.2391], ["S", "4a", 0, 0.3949, 0.6996]], "relaxed_in": "r²SCAN+rVV10", "starting_structure": "a calculated one from the Alexandria database"}, "ground_state": {"method": "r²SCAN+rVV10", "program": "dft", "energy_above_hull_meV_per_atom": 3, "band_gap_eV": 2.49, "magnetic_order": "none"}, "notes_on_the_results": {"notes": ["Spin–orbit coupling doesn't change the gap in r²SCAN on this structure, and so is taken not to change HSE06's."]}, "run_times": {"this_property": ["HSE06 single point with band energies (10 atoms, 48 k-points, bands at 5 k-points): 27 s on 16 vCPUs (AMD EPYC).", "r²SCAN single point, 2 runs (10 atoms): 8 s (40 k-points) and 15 s (200 k-points) on 4 vCPUs (AMD EPYC).", "r²SCAN single point with band energies, 3 runs (10 atoms, 40 k-points): from 8 s (bands at 10 k-points) to 19 s (bands at 63 k-points) on 4 vCPUs (AMD EPYC), summing to 39 s.", "r²SCAN+SOC single point with band energies (10 atoms, 40 k-points, with a search for the band edges over many further k-points): 25 s on 16 vCPUs (AMD EPYC).", "Together these used 18 vCPU-minutes.", "Of these, the runs added for a study of the band edges with spin–orbit coupling (methods run: r²SCAN, r²SCAN+SOC) used 11 vCPU-minutes.", "A calculation may also rest on runs that weren't added for it."]}}